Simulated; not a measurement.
{"formula": "Ti2Se", "space_group": "Pnma", "property": "lattice thermal conductivity", "of": {"temperature_K": 600}, "method": {"name": "the phonons' Boltzmann equation with three-phonon, four-phonon and isotope scattering but none by electrons, and wave-like tunnelling between branches, on forces from r²SCAN", "program": "The DFT code, phono3py 4.13 and FourPhonon 1.3, with our own scripts for the force constants", "known_error": "In our test on six metals, against the lattice's part in published calculations that have the electrons' scattering, three came within 15% and three were about 2 to 4 times too high, and four carbides and nitrides that we checked for their high values were 4 to 9 times too high."}, "notes": ["The conductivity is a mean over directions, for the perfect lattice as it is at 0 K, whether or not that survives to this temperature.", "The force constants were fitted to the forces in 40 randomly displaced supercells, without the long-range forces of Born charges, which need a gap.", "In r²SCAN the crystal has no gap, or one of under 0.1 eV. Heat that electrons carry, which is most of a good metal's, is left out, and so is their scattering of phonons. In our test, InAs, InSb and black phosphorus, whose calculated gaps are under 0.1 eV, came within 13% of their measured conductivities. Cu, TiC and θ-TaN came within 15% of the lattice's part in published calculations that have that scattering, but W was 4 times as high. Al was about 2 to 3.5 times as high as published even without it. TiN, HfN, TaC and NbC, which were checked for their high values, were 4 to 9 times as high as published lattice parts.", "The strongest bonds set the cubic forces' share, which says little of a loosely held atom.", "The carriers' medians are weighted by the heat that each mode carries, and that of the free path needn't be the product of the other two. These medians follow whichever modes still carry the heat, so more scattering can raise them.", "Branches are counted from the lowest at each wavevector.", "The phonons' mesh has 165 wavevectors, and a listed mode's share of the heat is that of all its equivalent wavevectors together. The modes nearest Γ also stand for the longer waves that the mesh misses, so their shares, and those of the lowest frequencies, depend on the mesh.", "Tunnelling between branches is in the conductivity, and is left out of the shares of the heat and of the medians.", "An element's sites are numbered in the order in which the structure lists them.", "The heat capacity and the diffusivity too are the vibrations' alone.", "The supercells' electrons are smeared by 0.2 eV, which weakens any anomaly that comes from the Fermi surface.", "Wavevectors q are in the reciprocal axes of the conventional cell.", "The remaining notes are on the crystal's structure and ground state.", "A real form can lie above another if it is made at high pressure or temperature. DFT can also misrank two forms, as r²SCAN puts rutile above anatase, and hcp Co above bcc."], "structure": {"cell": {"a": 17.785, "b": 3.46, "c": 9.491}, "sites": [["Ti", "4c", 0.0132, 0.25, 0.1106], ["Ti", "4c", 0.1068, 0.25, 0.8477], ["Ti", "4c", 0.1595, 0.25, 0.5389], ["Ti", "4c", 0.2724, 0.25, 0.2522], ["Ti", "4c", 0.3547, 0.25, 0.5802], ["Ti", "4c", 0.4688, 0.25, 0.888], ["Se", "4c", 0.1278, 0.25, 0.2796], ["Se", "4c", 0.2383, 0.25, 0.9672], ["Se", "4c", 0.4251, 0.25, 0.1593]], "relaxed_in": "r²SCAN", "starting_structure": "a calculated one from the Materials Project"}, "values": {"conductivity_W_per_m_K": 4.0, "conductivity_by_axis_W_per_m_K": {"a": 3.0, "b": 5.5, "c": 3.7}, "isotopically_pure_conductivity_W_per_m_K": 4.1, "conductivity_in_100_nm_grains_W_per_m_K": 3.2, "conductivity_by_axis_within_one_100_nm_grain_W_per_m_K": {"a": 2.3, "b": 4.4, "c": 2.8}, "frequency_below_which_heat_is_carried_in_100_nm_grains_cm-1": {"50%": 90, "90%": 172}, "percent_of_heat_by_the_lowest_three_branches_in_100_nm_grains": 39, "lattice_thermal_diffusivity_mm2_per_s": 1.6, "isochoric_heat_capacity_MJ_per_m3_K": 2.49, "heat_carriers": {"median_free_path_nm": 20, "median_speed_km_per_s": 3.2, "median_lifetime_ps": 5.9, "percent_of_heat_capacity_that_carries_half_the_heat": 1.0}, "frequency_below_which_heat_is_carried_cm-1": {"50%": 76, "90%": 159}, "percent_of_heat_by_frequency_cm-1": {"0 to 40": 14, "40 to 60": 23, "60 to 80": 15, "80 to 100": 15, "100 to 120": 11, "120 to 140": 6, "140 to 160": 5, "160 to 180": 4, "180 to 200": 2, "over 200": 4}, "percent_of_heat_by_branch": {"1": 17, "2": 12, "3": 17, "4": 5, "5": 11, "6": 3, "7 to 108": 35}, "modes_that_carry_the_most_heat": [{"branch": 3, "at": "q = (0, 1/11, 0)", "equivalent_wavevectors": 2, "frequency_cm-1": 51, "speed_km_per_s": 5.7, "lifetime_ps": 23, "percent_of_heat": 4.2}, {"branch": 5, "at": "q = (1/3, 0, 1/5)", "equivalent_wavevectors": 4, "frequency_cm-1": 58, "speed_km_per_s": 5.9, "lifetime_ps": 13, "percent_of_heat": 3.2}, {"branch": 5, "at": "q = (1/3, 1/11, 1/5)", "equivalent_wavevectors": 8, "frequency_cm-1": 80, "speed_km_per_s": 5.6, "lifetime_ps": 6.8, "percent_of_heat": 3.1}, {"branch": 3, "at": "q = (0, 0, 1/5)", "equivalent_wavevectors": 2, "frequency_cm-1": 43, "speed_km_per_s": 6.0, "lifetime_ps": 19, "percent_of_heat": 2.9}, {"branch": 5, "at": "q = (1/3, 1/11, 0)", "equivalent_wavevectors": 4, "frequency_cm-1": 67, "speed_km_per_s": 5.9, "lifetime_ps": 8.3, "percent_of_heat": 2.5}, {"branch": 3, "at": "q = (1/3, 0, 0)", "equivalent_wavevectors": 2, "frequency_cm-1": 38, "speed_km_per_s": 5.9, "lifetime_ps": 18, "percent_of_heat": 2.4}, {"branch": 3, "at": "q = (0, 1/11, 1/5)", "equivalent_wavevectors": 4, "frequency_cm-1": 70, "speed_km_per_s": 5.6, "lifetime_ps": 8.5, "percent_of_heat": 2.2}, {"branch": 1, "at": "q = (1/3, 1/11, 1/5)", "equivalent_wavevectors": 8, "frequency_cm-1": 42, "speed_km_per_s": 3.1, "lifetime_ps": 15, "percent_of_heat": 2.2}], "heat_capacity_weighted_anharmonic_linewidth_percent_of_frequency": 1.0, "cubic_forces_at_classical_thermal_displacements_percent_of_harmonic": 21, "four_phonon_percent_of_heat_carrying_phonons_scattering": 7, "tunnelling_percent_of_conductivity": 11}, "ground_state": {"method": "r²SCAN", "program": "dft", "energy_above_hull_meV_per_atom": 6, "magnetic_order": "none"}, "notes_on_the_results": {"notes": ["The conductivity would be 8% higher without four-phonon scattering, and 1% lower in the relaxation-time approximation.", "Our own correction for the longest sound waves, which phono3py's mesh samples poorly, gives 13% of the conductivity.", "The grains' walls are taken to scatter every phonon. The conductivity in grains includes 0.44 W/(m K) of tunnelling, which was calculated again with the walls' scattering added to the modes' widths. The values by axis within one grain include tunnelling.", "Tunnelling isn't calculated again for the mean values without four-phonon scattering and with one isotope of each element, but is held at 0.44 W/(m K).", "By the fitted force constants, the lowest optical mode at Γ is 62 cm⁻¹, moving the atoms mostly along c, with 60% of its kinetic energy on Ti (16% on Ti6 and 15% on Ti1) and 40% on Se (24% on Se3 and 14% on Se1); and the lowest mode of the waves that double the cell, at q = (1/2, 0, 0), is 33 cm⁻¹, moving the atoms mostly along c, with 55% of its kinetic energy on Ti and 45% on Se (15% on Se3 and 15% on Se1). Under 40 cm⁻¹ the fit can be off by tens of cm⁻¹, and can hide a weak instability. A mode can be low because its atoms are heavy, so these shares needn't show which atom is held most loosely.", "A separate calculation of its harmonic spectrum, by frozen waves, found no imaginary mode at its own wavevectors.", "The remaining notes are on the crystal's structure and ground state.", "The crystal lies 6 meV per atom above another structure of this formula, a measured one (COD 8103791) in space group Pnnm."]}, "run_times": {"this_property": ["Drawing of randomly displaced supercells: 3 s on 4 vCPUs (AMD EPYC).", "r²SCAN single point, 44 runs: from 2.2 min (108 atoms, 18 k-points) to 5.2 min (144 atoms, 12 k-points) on 16 vCPUs, summing to 2.5 h.", "phono3py and FourPhonon, phonon Boltzmann transport with three-phonon scattering and randomly sampled four-phonon processes, after a fit of force constants to given forces (36 atoms, 165 three-phonon q-points): 9.4 min on 16 vCPUs (AMD EPYC).", "Together these used 43 vCPU-hours."]}}